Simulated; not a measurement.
{"formula": "Rb3Cd2Cl7", "space_group": "I4/mmm", "property": "relaxed structure and formation energy", "method": {"name": "r²SCAN+rVV10", "program": "dft", "known_error": "On compounds with a large volume per atom in our tests, it missed measured formation enthalpies by 0.06 eV per atom and volumes by 1.7% on average. Its competing phases and elements may have used any of our builds. Put on one zero, their energies agreed within 0.13 meV per atom in nine of ten, but about one magnetic run in fifty ended in another state."}, "notes": ["The hull is built from a list of measured and predicted phases of these elements, in the same method. Most of those were relaxed by a learned potential and then loosely by DFT, which in a few left the potential's cell as it was.", "A label such as Rb1 counts that element's sites, in the structure's order.", "The formation energy is relative to bcc Rb, hcp Cd and Cl₂ molecules.", "Our list of phases has no other structure of this formula, so none was compared.", "The gap of a halide in r²SCAN+rVV10 is typically 25 to 35% too narrow, by our tests."], "caution": "Some of these results are doubtful; see the notes after them.", "structure": {"cell": {"a": 5.178, "c": 26.273}, "sites": [["Rb", "2a", 0, 0, 0], ["Rb", "4e", 0, 0, 0.18], ["Cd", "4e", 0, 0, 0.3999], ["Cl", "2b", 0, 0, 0.5], ["Cl", "4e", 0, 0, 0.3024], ["Cl", "8g", 0, 0.5, 0.095]], "relaxed_in": "r²SCAN+rVV10", "before_relaxation": {"source": "a calculated one from the Materials Cloud three-dimensional crystals database, as copied in the data set Massive Atomic Diversity", "space_group": "I4/mmm", "cell": {"a": 5.189, "c": 26.171}, "sites": [["Rb", "2a", 0, 0, 0], ["Rb", "4e", 0, 0, 0.1796], ["Cd", "4e", 0, 0, 0.3999], ["Cl", "2b", 0, 0, 0.5], ["Cl", "4e", 0, 0, 0.3029], ["Cl", "8g", 0, 0.5, 0.0952]]}}, "values": {"formation_energy_eV_per_atom": -1.895, "energy_above_hull_meV_per_atom": 15, "cohesive_energy_eV_per_atom": 3.09, "band_gap_eV": 3.22, "gap_is_direct": false, "least_direct_gap_eV": 3.75, "density_g_per_cm3": 3.44, "volume_Å3_per_atom": 29.35, "magnetic_order": "none", "dimensions_of_bonding": 3, "is_polar": false, "nearest_neighbours_Å": {"Cd–Cl": 2.56, "Rb–Cl": 3.22}, "neighbours": {"Rb1": "12 Cl (8 at 3.60 and 4 at 3.66 Å) [RbCl₁₂ cuboctahedron]", "Rb2": "9 Cl (1 at 3.22, 4 at 3.42 and 4 at 3.69 Å)", "Cd": "6 Cl (1 at 2.56, 4 at 2.59 and 1 at 2.63 Å) [CdCl₆ octahedron, angles 87 to 93°]", "Cl1": "2 Cd at 2.63 Å (180° apart) and 4 Rb at 3.66 Å", "Cl2": "1 Cd at 2.56 Å and 5 Rb (1 at 3.22 and 4 at 3.69 Å)", "Cl3": "2 Cd at 2.59 Å (174° apart) and 4 Rb (2 at 3.42 and 2 at 3.60 Å)"}, "lowest_mixture_of_other_formulas": [{"formula": "RbCdCl3", "space_group": "Pnma", "share_of_atoms": 0.694, "formation_energy_eV_per_atom": -1.829, "structure_is_from": "the Materials Project"}, {"formula": "Rb4CdCl6", "space_group": "R-3c", "share_of_atoms": 0.306, "formation_energy_eV_per_atom": -2.092, "structure_is_from": "the Materials Project"}], "energy_above_that_mixture_meV_per_atom": 15}, "notes_on_the_results": {"notes": ["A learned potential took the relaxation's first steps, and DFT finished it. Its relaxation looked for no distortion of lower symmetry, except any that an order of spins or orbitals brings. A separate calculation of its harmonic phonons, in the same method, gave an imaginary mode. That may mean that the crystal would distort at 0 K. These values are for the structure as given.", "Through its 6 Cl, Cd shares corners with 5 Cd (Cd–Cl–Cd 174 to 180°). That count leaves out Rb.", "The relaxed crystal is itself among the listed phases, one from Alexandria.", "No moments survive from a start with parallel spins.", "The band gap is indirect, from the zone-boundary point k = (0.5, 0, 0.5) to Γ. The least direct gap lies at Γ. Here k is in the reciprocal axes of the conventional cell."]}, "run_times": {"relaxation_and_ground_state": ["r²SCAN+rVV10 single point, 2 runs (12 atoms): 10 s (100 k-points) and 14 s (25 k-points, spin-polarised) on 4 vCPUs (AMD EPYC).", "r²SCAN+rVV10 relaxation (12 atoms, 25 k-points, 5 steps): 16 s on 4 vCPUs (AMD EPYC).", "r²SCAN+rVV10 single point with band energies, 2 runs (12 atoms, 25 k-points): 14 s (bands at 24 k-points) and 18 s (bands at 32 k-points) on 4 vCPUs (AMD EPYC).", "Together these used 4.8 vCPU-minutes."]}}